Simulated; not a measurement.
{"title": "HF breaking the last Si–O back bond of (*O)SiF₃, with H₂O as the proton's relay, on amorphous SiO₂ with 1.4 free OH per nm² (after 2 HF), at site 2", "sort": "cleavage of the last back bond", "process": "chemical etching, by neutral molecules or atoms in a vacuum, with no ions, light or solvent", "equation": "(*O)SiF₃ + HF(g) + H₂O(g) → *OH + H₂O(g) + SiF₄(g)", "notation": "A star marks an atom that is bound to the rest of the solid, a dot a dangling bond, and (g) one molecule or atom in the gas.", "surface": "amorphous SiO₂ with 1.4 free OH per nm². On the reacting Si atom, F took the place of OH. The surface had already been through (*O)₃SiF + HF(g) → (*O)₂SiF₂ + *OH. Then came (*O)₂SiF₂ + HF(g) → (*O)SiF₃ + *OH. Each earlier step gave the lowest such product that a search found, whatever its barrier. The values are those of this slab's site 2 alone, and a glass's other sites can differ widely, even with the same formula.", "molecules": ["HF, hydrogen fluoride", "H₂O, water"], "series": [{"series": "A molecule breaks one of a surface atom's bonds (the etchant: HF; the surface: amorphous SiO₂ with 1.4 free OH per nm²; the site: 2; the bond: to *O (a back bond); the atom's end groups: F₃; the atom's bonds to the solid: 1; the earlier steps: 2 × HF)", "what_changes": "the proton's relay", "here": "H₂O"}, {"series": "A molecule breaks one of a surface atom's bonds (the etchant: HF; the proton's relay: H₂O; the atom's end groups: F₃; the atom's bonds to the solid: 1; the earlier steps: 2 × HF; the kind of bond: one to the solid)", "what_changes": "the surface and its site", "here": "amorphous SiO₂ with 1.4 free OH per nm²; site 2; (*O)SiF₃; bond to *O (a back bond)"}, {"series": "A molecule breaks one of a surface atom's bonds (the etchant: HF; the proton's relay: H₂O; the surface: amorphous SiO₂ with 1.4 free OH per nm²; the site: 2; the atom's end groups at first: F; the kind of bond: one to the solid; the earlier steps' gas: HF)", "what_changes": "the number of earlier steps on that atom", "here": "2, (*O)SiF₃, bond to *O (a back bond)"}], "method": {"slab": "The slab was cut from a glass that the learned potential PET-MAD-S 1.6 quenched from the melt, and that r²SCAN+rVV10 relaxed to zero stress. Its lower part is held, and the cut bonds there are capped with H or OH. That potential chose which silanols to condense, and annealed the top, and r²SCAN+rVV10 then chose among several forms. For this record DFT relaxed all but the 34 held atoms of the slab's 98 (Si₂₉H₉O₅₇F₃), in a periodic cell of 12.05 by 12.04 Å at 91° (1.45 nm²) that is 27.5 Å high. The cell's sides and the held atoms' places were set beforehand, with our DFT code, another plane-wave PAW code.", "dft": "Plane-wave PAW DFT in VASP 6.6.1, with a cutoff of 500 eV, the Γ point alone, Gaussian smearing of 0.01 eV and a dipole correction. Each gas is one molecule in a box, at the same cutoff. The PAW datasets are VASP's F_GW_new, H_GW, O_GW_new and Si, whose projectors are applied in real space on slabs. Structures were converged on r²SCAN+rVV10's own forces, to 0.03 eV/Å unless a doubt says otherwise, by our optimiser, in which a learned potential only chooses the next point. Each energy is then a single point from a fresh start, with its total moment held at a whole number. Where a closed shell on a slab had orbitals that polarise easily, or a narrow gap, a start with opposed moments was tried too, and a triplet if that won, if the gap was narrow or, in r²SCAN+rVV10, if one atom had filled and empty levels close together. A molecule with a small gap was tried at other total moments. Other methods began from r²SCAN+rVV10's moments, and on a slab kept an open shell's total. The lowest state is given, and that search can miss a lower one. The values in HSE06-D3(BJ), rev-vdW-DF2 and RPBE are such single points on r²SCAN+rVV10's structures, and not those methods' own minima or saddles. RPBE has no dispersion term, so can put a state that dispersion binds, as it does a large adsorbed molecule, far too high. Short launches in RPBE start each run, seed its spins, and print the charges of r²SCAN+rVV10's orbitals, which they then hold still. Their energies and forces, of which VASP can warn, aren't used. HSE06's exact exchange is on VASP's coarser grid (PRECFOCK = Fast), which by an estimate puts about 1% of such cases off by 0.02 to 0.05 eV, or over 10% of a small value.", "search": "Paths were searched with the potential PET-MAD (PET-MAD-S 1.6, learned from r²SCAN without spin), with D3(BJ) added. From 1 choice of reacting atoms it relaxed 171 poses with the bonds half made, tried to climb from 25 of them to saddles, and drove the bonds from 16 other starts, and found 6 paths, repeats included. 4 of the lowest paths were then tried in DFT. The record gives one that runs downhill from the gas if there is one, and otherwise the lowest, preferring those without side reactions. Each saddle has a negative curvature in DFT, and was followed down on both sides. A lower path, or another reaction altogether, may exist. Any barrier between the gas and the path's start wasn't searched for in DFT. Beside those counts, a second search from 36 new starts, with another learned potential, offered DFT no further path. The lowest product was also sought by a second search, from new starts. Adsorbed forms were then sought again, by 234 relaxations on PET-MAD, this time also keeping those in which a proton passes to a base. DFT relaxed 2 of the new forms, which gave the adsorbed complex.", "clusters": "A value “on a cluster” is the slab's in HSE06-D3(BJ), plus the named method's less HSE06-D3(BJ)'s on H16F4O7Si5, which is cut from each structure around the reacting atoms, with H on its 13 cut bonds. A gas is its own cluster. Those runs are PySCF's, all-electron and scalar-relativistic (X2C), with density fitting and no counterpoise correction. The functionals are in x2c-TZVPPall with added diffuse functions, and the VV10 and rVV10 terms are evaluated on densities that were converged without them. Whatever the cluster leaves out, such as most of a molecule's binding by dispersion, stays the hybrid's. In six steps of deposition, ωB97M-V's values on a cluster lay a mean 0.07 eV (6%) from its values on the whole slab in our DFT code, mostly binding more, and 0.19 eV (25%) for one adsorption.", "zero_point_terms": "They are harmonic, from the vibrations of 11 atoms at and around the reacting bonds, with all the others held. DFT's are from central differences of 0.03 Å, which soften the turning of an X–H, so that a free H₂'s or HF's reads up to about 200i cm⁻¹. "}, "known_errors": ["Where 17 saddles from the same search were set against experiments, mostly for small molecules on silicon and metals, r²SCAN+rVV10's energy from the gas was off by 0.38 eV on average (70% of their mean size), and too low in 16. Against seven measured activation energies of eliminations from silanes, halodisilanes and germanes in the gas, r²SCAN+rVV10 with zero-point terms was off by 0.18 eV on average (8%), and missed our mark on the changes between like reactions (0.28 eV off, or about 100% of their mean size). On those molecules ωB97M-V (7%) and CCSD(T) (5%) met our marks. The highest step of one atom's removal didn't predict the measured activation energies of eight whole etches of Si and SiO₂, and missed our mark. Three of those, all by halogens or their atoms, had a stage for which no path to a stable product was found, and the other five were off by 0.8 eV on average (about 80%). These checks, and any counts of repeated searches, are from calculations in our DFT code, another code. The quickest 26 of 28 steps that were searched afresh in both codes had the same sort of outcome, though in one a search found only a part of the path. Their r²SCAN+rVV10 barriers and other energies differed by a mean 0.018 eV (under 2%), and by at most 0.05 eV but for two reaction energies (0.13 and 0.28 eV), whose searches probably found different products. The other 2 weren't compared.", "In a random 44 steps with a whole barrier, a harder search from another seed moved that by a mean 0.04 eV (3%), and lowered no highest saddle by over 0.05 eV, but in two it found only a barrier 0.3 or 0.5 eV (5 or 48%) higher. Of eight with a partial or stray path, it lowered one by 1.05 eV (75% of those barriers' mean). Of 11 with no barrier, it gave a saddle in one. ", "Energies are electronic ones, extrapolated to no smearing, with no zero-point, thermal or entropy terms and no spin–orbit coupling. They hold for this slab and coverage, and the slab's size wasn't varied for this case.", "A lower adsorbed form may still lie nearby. ", "A surface that earlier steps prepared may not be in its lowest form. "], "doubts": ["This is one patch of 1.5 nm² of one glass, whose sites differ from each other and from other patches'. It has strained small rings, and hollows about 5 Å deep. Its two silanols are a vicinal pair, with no hydrogen bond. One top Si is strongly flattened, and may be unusually reactive.", "Some of these results are doubtful; see the notes after them."], "reacting_bonds": {"mechanism_searched": "The reacting Si atom gains F, and the O atom from which it parts gains H. The proton goes by way of H₂O, which takes it and gives up one of its own.", "site_and_mechanism": "by a relay", "bonds_to_form": ["Si72–F99", "O101–H100", "O70–H102"], "bonds_to_break": ["F99–H100", "O101–H102", "Si72–O70"]}, "outcome": "One saddle was found on the path. The step's largest rise is from the adsorbed complex to the products apart.", "values": [{"quantity": "barrier, for a later part of the step", "definition": "The energy of the saddle less that of the adsorbed complex. The path itself starts 1.16 eV above the latter, and no barrier between those two was calculated.", "eV": {"r²SCAN+rVV10": 1.36, "HSE06-D3(BJ)": 1.44, "rev-vdW-DF2": 1.27, "RPBE": 1.45, "ωB97M-V on a cluster": 1.54}, "agreement": "The slab's 3 methods with dispersion span 0.17 eV, or 12% of r²SCAN+rVV10's value.", "zero_point_term_to_add_eV": {"r²SCAN+rVV10": -0.08}}, {"quantity": "saddle's energy from the gas, for a later part of the step", "definition": "The energy of the saddle less that of the reactants apart. It's negative where the saddle lies below the gas's level.", "eV": {"r²SCAN+rVV10": -0.78, "HSE06-D3(BJ)": -0.46, "rev-vdW-DF2": -0.61, "RPBE": 0.51, "ωB97M-V on a cluster": -0.48}, "agreement": "The slab's 3 methods with dispersion agree on the sign, and span 0.32 eV, or 41% of r²SCAN+rVV10's value. RPBE, without dispersion, has the opposite sign to r²SCAN+rVV10.", "zero_point_term_to_add_eV": {"r²SCAN+rVV10": 0.15}}, {"quantity": "reverse barrier, for a part of the step", "definition": "The energy of the saddle less that of the path's end.", "eV": {"r²SCAN+rVV10": 0.42, "HSE06-D3(BJ)": 0.51, "rev-vdW-DF2": 0.42, "RPBE": 0.8, "ωB97M-V on a cluster": 0.53}, "agreement": "The slab's 3 methods with dispersion span 0.09 eV, or 21% of r²SCAN+rVV10's value.", "zero_point_term_to_add_eV": {"r²SCAN+rVV10": -0.05}}, {"quantity": "largest rise", "definition": "Each method's own largest rise from one state to a later one, between the reactants and the products, among the states that it calculated. In r²SCAN+rVV10 it's from the adsorbed complex to the products apart.", "eV": {"r²SCAN+rVV10": 2.11, "HSE06-D3(BJ)": 1.93, "rev-vdW-DF2": 1.82, "RPBE": 1.45, "ωB97M-V on a cluster": 2.02}, "agreement": "The slab's 3 methods with dispersion span 0.29 eV, or 14% of r²SCAN+rVV10's value.", "zero_point_term_to_add_eV": {"r²SCAN+rVV10": -0.17}}, {"quantity": "adsorption energy", "definition": "The energy of the adsorbed complex less that of the reactants apart. It's negative where the gas binds, before it reacts. Only places near the reacting sites were searched.", "eV": {"r²SCAN+rVV10": -2.14, "HSE06-D3(BJ)": -1.9, "rev-vdW-DF2": -1.88, "RPBE": -0.94, "ωB97M-V on a cluster": -2.01}, "agreement": "The slab's 3 methods with dispersion agree on the sign, and span 0.26 eV, or 12% of r²SCAN+rVV10's value. RPBE, without dispersion, has the same sign as r²SCAN+rVV10.", "zero_point_term_to_add_eV": {"r²SCAN+rVV10": 0.23}}, {"quantity": "reaction energy", "definition": "The energy of the products apart less that of the reactants apart. It's negative where the step releases energy. The surface after was relaxed from this path's end, and may not be in its lowest form.", "eV": {"r²SCAN+rVV10": -0.04, "HSE06-D3(BJ)": 0.03, "rev-vdW-DF2": -0.06, "RPBE": -0.39, "ωB97M-V on a cluster": 0.0}, "agreement": "The slab's 3 methods with dispersion lie on both sides of zero, and span 0.09 eV. RPBE, without dispersion, has the same sign as r²SCAN+rVV10.", "zero_point_term_to_add_eV": {"r²SCAN+rVV10": 0.06}}, {"quantity": "reaction energy to the lowest product found", "definition": "The same equation's energy, to the lowest product of a separate search over sites and conformers, which a learned potential proposed and DFT relaxed. No path to that product was calculated. This case's series take this value. Its route or site: by a relay. In it O70 is bonded to H102 and Si79; H102 is bonded to O70.", "eV": {"r²SCAN+rVV10": -0.12, "HSE06-D3(BJ)": -0.04, "rev-vdW-DF2": -0.15, "RPBE": -0.47}, "agreement": "The slab's 3 methods with dispersion agree on the sign, and span 0.11 eV, or 92% of r²SCAN+rVV10's value. RPBE, without dispersion, has the same sign as r²SCAN+rVV10."}, {"quantity": "reaction energy before anything leaves", "definition": "The energy of the path's end less that of the reactants apart.", "eV": {"r²SCAN+rVV10": -1.2, "HSE06-D3(BJ)": -0.97, "rev-vdW-DF2": -1.03, "RPBE": -0.29, "ωB97M-V on a cluster": -1.0}, "agreement": "The slab's 3 methods with dispersion agree on the sign, and span 0.23 eV, or 19% of r²SCAN+rVV10's value. RPBE, without dispersion, has the same sign as r²SCAN+rVV10.", "zero_point_term_to_add_eV": {"r²SCAN+rVV10": 0.19}}, {"quantity": "desorption energy of what leaves", "definition": "The energy of the products apart less that of the path's end. It includes the surface's relaxation afterwards, and no barrier to it was searched for.", "eV": {"r²SCAN+rVV10": 1.17, "HSE06-D3(BJ)": 1.0, "rev-vdW-DF2": 0.96, "RPBE": -0.1, "ωB97M-V on a cluster": 1.01}, "agreement": "The slab's 3 methods with dispersion agree on the sign, and span 0.21 eV, or 18% of r²SCAN+rVV10's value. RPBE, without dispersion, has the opposite sign to r²SCAN+rVV10.", "zero_point_term_to_add_eV": {"r²SCAN+rVV10": -0.13}}], "notes": ["No rate is given, since the barrier or the vibrations that were calculated don't support one."], "states": {"about": "All of these are r²SCAN+rVV10's, unless a key names another method. An atom's number is its place in the cell, and a bonded neighbour is any atom within about 1.3 times the sum of the covalent radii, which at a saddle can be a mere contact. Energies count from the surface before the step, with any arriving gas far away. An imaginary wavenumber is from DFT's curvature along a direction that the optimiser's model gave, so its size is roughly a lower limit. Stiff vibrations are the harmonic ones above 1300 cm⁻¹, of the atoms around the reacting bonds alone. A slab's gap and edges are those of the whole thin slab at its k-points, surface states and underside included, so they aren't the material's own. Where a molecule has no bound empty level, its LUMO is a state of its box. The dipole is the whole cell's, and is positive where its positive end is on top. Bader's charges are from VASP's smooth valence density, in basins that critic2 found, and in tests lay up to 0.23 e from those of our DFT code (about 6% of Si's, and 10% of H's). ", "in_order": [{"state": "the surface before the step", "is": "a minimum", "lengths_Å": {"Si72–O70": 1.59}, "bonded_neighbours_Å": {"O70": "Si72 1.59, Si79 1.62", "Si72": "F94 1.56, F95 1.57, F97 1.58, O70 1.59"}, "bader_charges_e": {"O70": -1.62, "Si72": 3.28}, "gap_eV": {"r²SCAN+rVV10": 5.92, "HSE06-D3(BJ)": 7.06}, "band_edges_from_the_vacuum_eV": {"r²SCAN+rVV10": {"highest_filled": -8.3, "lowest_empty": -2.38}, "HSE06-D3(BJ)": {"highest_filled": -9.25, "lowest_empty": -2.19}}, "dipole_e_Å": -0.7, "angles_deg": {"Si72–O70–Si79": 143}}, {"state": "the first arriving gas", "is": "a molecule of HF", "lengths_Å": {"F99–H100": 0.92}, "stiff_vibrations_per_cm": [4055], "bonded_neighbours_Å": {"F99": "H100 0.92", "H100": "F99 0.92"}, "bader_charges_e": {"F99": -0.77, "H100": 0.77}, "homo_lumo_gap_eV": {"r²SCAN+rVV10": 9.72, "HSE06-D3(BJ)": 10.73}}, {"state": "the second arriving gas", "is": "a molecule of H₂O", "lengths_Å": {"O101–H102": 0.96}, "stiff_vibrations_per_cm": [1629, 3778, 3882], "bonded_neighbours_Å": {"O101": "H102 0.96, H103 0.96", "H102": "O101 0.96"}, "bader_charges_e": {"O101": -1.25, "H102": 0.62}, "homo_lumo_gap_eV": {"r²SCAN+rVV10": 7.19, "HSE06-D3(BJ)": 7.95}}, {"state": "the adsorbed complex", "is": "a minimum off the path, the lowest that was found with the gas whole, which may lie at another site", "energy_eV": -2.14, "lengths_Å": {"O101–H100": 6.03, "F99–H100": 0.99, "O101–H102": 0.98, "O101–Si71": 1.82, "H100–O60": 1.46}, "stiff_vibrations_per_cm": [1574, 2818, 3521, 3701], "bonded_neighbours_Å": {"O60": "H98 0.97, Si46 1.64", "Si71": "O65 1.68, O90 1.72, O78 1.74, O66 1.75, O101 1.82", "F99": "H100 0.99", "H100": "F99 0.99", "O101": "H103 0.97, H102 0.98, Si71 1.82", "H102": "O101 0.98"}, "bader_charges_e": {"O60": -1.5, "Si71": 3.24, "F99": -0.82, "H100": 0.78, "O101": -1.4, "H102": 0.73, "sum over the atoms from the gas": -0.01}, "gap_eV": {"r²SCAN+rVV10": 5.7, "HSE06-D3(BJ)": 6.78}, "dipole_e_Å": -0.3, "other_bonds_since_the_reactants": "Si71–O101 formed"}, {"state": "the path's start", "is": "a minimum", "energy_eV": -0.98, "lengths_Å": {"Si72–F99": 1.72, "O101–H100": 1.04, "O70–H102": 2.58, "F99–H100": 1.37, "O101–H102": 0.97, "Si72–O70": 1.66}, "other_bonds_since_the_reactants": "O50–Si71 formed"}, {"state": "the saddle", "is": "a saddle", "energy_eV": -0.78, "lengths_Å": {"Si72–F99": 1.63, "O101–H100": 0.97, "O70–H102": 1.22, "F99–H100": 2.09, "O101–H102": 1.2, "Si72–O70": 1.81}, "angles_deg": {"H100–F99–Si72": 106, "O70–Si72–F99": 87, "F99–H100–O101": 116, "H102–O101–H100": 105, "O101–H102–O70": 168, "Si72–O70–H102": 105}, "stiff_vibrations_per_cm": [1305, 1605, 1700, 3228, 3727], "bonded_neighbours_Å": {"O70": "H102 1.22, Si79 1.66, Si72 1.81", "Si72": "F95 1.59, F97 1.63, F99 1.63, F94 1.67, O70 1.81", "F99": "Si72 1.63", "H100": "O101 0.97", "O101": "H100 0.97, H103 0.99, H102 1.20", "H102": "O101 1.20, O70 1.22"}, "bader_charges_e": {"O70": -1.55, "Si72": 3.29, "F99": -0.84, "H100": 0.7, "O101": -1.28, "H102": 0.68}, "gap_eV": {"r²SCAN+rVV10": 5.79, "HSE06-D3(BJ)": 6.93}, "dipole_e_Å": -0.73, "other_bonds_since_the_reactants": "O50–Si71 formed"}, {"state": "the path's end", "is": "a minimum", "energy_eV": -1.2, "lengths_Å": {"Si72–F99": 1.56, "O101–H100": 0.97, "O70–H102": 1.0, "F99–H100": 3.86, "O101–H102": 1.6, "Si72–O70": 2.96}, "stiff_vibrations_per_cm": [1647, 3068, 3582, 3770], "bonded_neighbours_Å": {"O70": "H102 1.00, Si79 1.61", "Si72": "F99 1.56, F95 1.56, F97 1.57, F94 1.57", "F99": "Si72 1.56", "H100": "O101 0.97", "O101": "H100 0.97, H103 0.97", "H102": "O70 1.00"}, "bader_charges_e": {"O70": -1.52, "Si72": 3.29, "F99": -0.83, "H100": 0.67, "O101": -1.37, "H102": 0.71}, "gap_eV": {"r²SCAN+rVV10": 5.89, "HSE06-D3(BJ)": 7.02}, "dipole_e_Å": -0.61, "other_bonds_since_the_reactants": "O50–Si71 formed"}, {"state": "the surface after the step", "is": "a minimum", "lengths_Å": {"O70–H102": 0.96}, "stiff_vibrations_per_cm": [3814], "bonded_neighbours_Å": {"O70": "H102 0.96, Si79 1.64", "H102": "O70 0.96"}, "bader_charges_e": {"O70": -1.48, "H102": 0.68}, "gap_eV": {"r²SCAN+rVV10": 5.94, "HSE06-D3(BJ)": 7.05}, "band_edges_from_the_vacuum_eV": {"r²SCAN+rVV10": {"highest_filled": -8.03, "lowest_empty": -2.09}, "HSE06-D3(BJ)": {"highest_filled": -8.96, "lowest_empty": -1.91}}, "dipole_e_Å": -0.43}, {"state": "the first leaving gas", "is": "a molecule of H₂O", "lengths_Å": {"O101–H100": 0.96}, "stiff_vibrations_per_cm": [1636, 3783, 3886], "bonded_neighbours_Å": {"H100": "O101 0.96", "O101": "H103 0.96, H100 0.96"}, "bader_charges_e": {"H100": 0.62, "O101": -1.24}, "homo_lumo_gap_eV": {"r²SCAN+rVV10": 7.19, "HSE06-D3(BJ)": 7.95}}, {"state": "the second leaving gas", "is": "a molecule of SiF₄", "lengths_Å": {"Si72–F99": 1.56}, "bonded_neighbours_Å": {"Si72": "F97 1.56, F95 1.56, F94 1.56, F99 1.56", "F99": "Si72 1.56"}, "bader_charges_e": {"Si72": 3.3, "F99": -0.82}, "homo_lumo_gap_eV": {"r²SCAN+rVV10": 10.52, "HSE06-D3(BJ)": 11.53}}]}, "structures": {"about": "Positions in Å of the reacting groups and the atoms that hold them, with the vacuum along +z. The minima and saddles are r²SCAN+rVV10's. The slab is periodic in its plane, so two bonded atoms may be printed a cell apart.", "the path's start": "O70 9.88 7.11 15.30; Si72 8.55 6.39 15.97; Si79 11.39 6.58 15.07; F94 8.82 4.97 15.06; F95 7.17 6.67 15.21; F97 8.50 5.47 17.29; F99 8.29 7.77 16.96; H100 8.57 8.98 16.39; O101 8.91 9.87 15.96; H102 9.69 9.67 15.42; H103 8.24 10.38 15.35", "the saddle": "O70 9.78 7.18 15.15; Si72 8.61 6.25 16.17; Si79 11.35 6.65 15.02; F94 8.95 4.99 15.13; F95 7.26 6.80 15.55; F97 8.21 5.13 17.29; F99 8.93 7.33 17.35; H100 8.58 9.21 16.51; O101 9.07 9.41 15.70; H102 9.48 8.35 15.32; H103 8.51 9.98 15.10", "the path's end": "O70 9.77 6.74 15.05; Si72 8.04 5.66 17.19; Si79 11.37 6.50 14.97; F94 9.12 4.58 16.83; F95 7.19 6.14 15.97; F97 7.06 5.07 18.26; F99 8.76 6.88 17.84; H100 7.34 8.37 14.57; O101 8.15 8.72 14.94; H102 9.31 7.62 15.02; H103 8.17 9.66 14.67"}, "notes_on_the_results": {"doubts": ["The path's start lies 1.16 eV above the adsorbed complex. No path up to it was converged, so a higher saddle may lie there.", "At the path's start F99–H100 parted already. No saddle was located for that, and one may lie higher.", "In the adsorbed complex a molecule is bonded to Si71, away from the reacting bond. The gas binds there by 2.14 eV in r²SCAN+rVV10, so much of a barrier that counts from there may be its release."]}, "run_times": ["search for the lowest product with the learned potential PET-MAD and D3(BJ), 4 runs (96 to 103 atoms): 282 to 661 s each on 16 vCPUs (AMD EPYC, Intel Xeon).", "relaxations with the learned potential PET-MAD and D3(BJ) (98 atoms): 510 s on 8 vCPUs (AMD EPYC).", "search for the step's paths with the learned potential PET-MAD and D3(BJ) (103 atoms): 8,930 s on 16 vCPUs (AMD EPYC).", "starts for a second search with the learned potential PET-MAD and D3(BJ) (103 atoms): 570 s on 8 vCPUs (AMD EPYC).", "searches for saddles and their ends with a learned potential, and not DFT (103 atoms): 196 s on one shared H100.", "first guesses at the step's saddles with the learned potential PET-MAD and D3(BJ) (100 atoms): 350 s on 16 vCPUs (Intel Xeon).", "relaxations with a learned potential, and not DFT (95 atoms): 41 s on one shared H100.", "checks of the proposed structures with the learned potential PET-MAD and D3(BJ) (100 atoms): 48 s on 8 vCPUs (AMD EPYC).", "search for adsorbed complexes with the learned potential PET-MAD and D3(BJ), 2 runs (103 atoms): 857 to 930 s each on 16 vCPUs (AMD EPYC).", "single points of a molecule or a capped cluster in HSE06-D3(BJ), ωB97M-V, r²SCAN+rVV10, in a triple-zeta basis, in PySCF, 4 runs (27 to 32 atoms): 427 to 470 s each on 16 vCPUs (AMD EPYC, Intel Xeon).", "single points of a molecule or a capped cluster in HSE06-D3(BJ), ωB97M-V, r²SCAN+rVV10, in a triple-zeta basis, in PySCF, 5 runs (2 to 24 atoms): 9 to 243 s each on 8 vCPUs (AMD EPYC, Intel Xeon)."]}